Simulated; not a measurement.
{"material": "amorphous SiO₂/largely crystalline HfO₂ with an oxide layer of 75% Ca and 25% Nb", "family": "dipole layers between amorphous silica and largely crystalline hafnia", "design": {"dopant": "Nb", "codopant": "Ca", "share": 75}, "added_cations_1e14_per_cm2": {"Ca": 5.44, "Nb": 1.81}, "method": "Learned potentials made this structure. NEP89 quenched the two films, and PET-MAD relaxed them, and then, with every mass set to 25 u, melted the middle of the stack at 5000 K, held it at 3200 K for 4.5 ps, cooled it to 1400 K in 9 ps and then to 100 K, and relaxed it. r²SCAN at 500 eV (PAW, Γ point, dipole correction) then relaxed it for up to 12 steps, towards 0.12 eV/Å. Atoms tagged 0 stayed where the potentials put them, and those tagged 2 moved as one body. The undoped stacks' and crystalline oxides' values were calculated beforehand in the DFT code, with the same PAW files. A threshold shift is the vacuum step of a blank, which is the same stack with a layer of HfO₂, less this stack's.", "check_against_measurements": "This method missed its check: for six elements, differences between mean shifts were 0.32 V off, where 0.25 was allowed and predicting no change gives 0.44. That supports a large change's direction, and not its size. The other quantities are unchecked. No measured shift was compared for Ca. No measured shift was compared for Nb.", "limits": "There is no silicon channel, gate metal or fixed charge, and the layer was put at the interface by hand. The potentials have no explicit long-range electrostatics. PET-MAD's energies favour large dipoles more than r²SCAN's do, so it probably exaggerates differences between layers. The slab's free faces can set its gap. The melt's height is fixed by an assumed volume for each oxide, which the added thickness mostly repeats.", "note": "This is one small glass. Its step scatters from glass to glass by 0.6 to 1.2 V, depending on the layer, so only the mean of many is a prediction. A state's shares are as the DFT code divides it among the atoms, and another division would give other shares.", "zero_of_the_shifts": "The blank only adds HfO₂ to HfO₂, which should shift nothing, yet its vacuum step lies 0.26 ± 0.05 V from that of the stack with no layer, for an unknown cause. So the zero of these shifts is unsure by about that much, and those from the blank were mostly more negative than the measured ones.", "threshold_shift_of_all_cells_V": {"mean": -0.777, "standard_error": 0.077, "cells": 128, "mean_from_the_stack_with_no_layer": -0.513}, "r2SCAN": {"vacuum_step_hafnia_less_silica_eV": -0.809, "slab_gap_eV": 3.486, "highest_filled_state_shares": {"Si": 0.04, "O": 0.94, "Hf": 0.0, "Ca": 0.02, "Nb": 0.0}, "lowest_empty_state_shares": {"Si": 0.01, "O": 0.3, "Hf": 0.06, "Ca": 0.02, "Nb": 0.61}, "threshold_shift_V": -1.213, "largest_force_left_eV_per_angstrom": 0.105, "dopants": {"Ca": {"effective_coordination_number": 4.96, "oxygen_bond_angstrom": 2.33, "share_of_its_oxygens_on_Si": 0.6, "share_of_its_oxygens_on_Hf": 0.4}, "Nb": {"effective_coordination_number": 4.71, "oxygen_bond_angstrom": 1.941, "share_of_its_oxygens_on_Si": 0.4, "share_of_its_oxygens_on_Hf": 0.5}}, "Si_O_Si_bridges": 42, "oxygens_on_one_Si": 12, "O_O_bonds": 0}, "structure_from_the_learned_potentials": {"cell_angstrom": [10.5, 10.5, 29.0], "elements": "Si O Si O Si O Si Si O O O Si O Si O O O Si O O O O Si O Si O O O O Si O O O O O O Si Si Si Si Si O O O O O Si O O O O O O O O O Si O O O Si Si O O O Si O Si O O Si Si O O Hf Hf O O Hf O Hf O O O O Hf Hf O Hf O Hf O O Hf O O O O O Hf O Hf O O O O Hf O O O O Hf O O Hf O O Hf Hf O O Hf O Hf Hf O Hf O O O Hf O O O Hf O O O O O O Hf Hf O O O Ca O Ca O Ca Nb O O O O O O Nb O Ca Ca Ca", "tags": "0101000011111101111111011001100100101110100001111000001000010100110100101212211221211221122211122111212111112212111122111222121212212212221212221111111111111111111", "positions_angstrom": [[3.743, 9.258, 7.306], [6.779, 4.59, 9.527], [0.996, 9.025, 6.465], [5.904, 2.706, 10.972], [5.669, 6.847, 7.473], [3.729, 0.395, 7.52], [1.188, 6.043, 6.146], [9.689, 3.949, 5.914], [6.136, 0.38, 12.053], [3.09, 2.149, 15.076], [6.606, 6.414, 18.132], [8.707, 1.031, 9.277], [1.798, 7.381, 10.37], [0.268, 4.612, 11.561], [6.398, 7.084, 8.898], [3.814, 4.463, 16.996], [2.735, 4.756, 14.742], [8.722, 6.96, 12.299], [0.259, 4.514, 9.943], [8.853, 10.099, 10.018], [3.371, 6.731, 13.126], [7.884, 2.208, 12.778], [3.985, 4.706, 6.267], [9.889, 0.547, 12.255], [2.215, 5.715, 13.567], [5.349, 4.508, 5.341], [6.988, 3.467, 7.175], [4.265, 8.926, 11.636], [5.442, 2.439, 13.609], [10.188, 5.199, 8.58], [9.614, 4.097, 7.542], [2.718, 8.164, 15.899], [8.946, 6.193, 8.864], [3.477, 3.138, 6.505], [1.038, 6.746, 14.24], [4.702, 2.614, 8.587], [6.324, 1.972, 12.305], [5.025, 9.852, 12.652], [5.346, 3.672, 9.77], [4.295, 1.884, 7.203], [9.25, 2.053, 11.927], [2.595, 9.152, 6.157], [4.532, 5.652, 7.517], [8.241, 4.316, 5.209], [0.747, 9.041, 8.076], [4.251, 4.673, 10.264], [1.281, 8.108, 15.208], [5.759, 9.151, 13.927], [9.78, 5.774, 11.993], [8.18, 1.117, 6.171], [0.695, 7.567, 5.798], [9.844, 1.242, 8.18], [0.072, 10.287, 5.977], [0.232, 5.026, 5.328], [10.305, 3.202, 12.28], [2.716, 5.594, 5.742], [6.854, 4.629, 6.023], [5.634, 1.477, 6.39], [7.288, 1.22, 8.581], [8.914, 2.183, 10.373], [9.772, 1.103, 6.529], [9.928, 9.753, 11.173], [5.046, 8.304, 6.97], [3.22, 8.6, 8.7], [7.575, 6.691, 11.132], [7.468, 6.06, 9.626], [6.85, 6.189, 6.533], [1.663, 8.616, 9.382], [0.929, 5.877, 7.757], [10.278, 2.436, 5.73], [4.418, 1.517, 14.447], [7.044, 1.832, 7.085], [3.555, 2.114, 17.812], [3.06, 2.998, 21.778], [5.328, 1.196, 18.319], [1.811, 6.49, 23.365], [5.914, 4.745, 23.789], [1.416, 3.112, 18.162], [2.765, 9.962, 19.695], [0.664, 4.741, 23.791], [1.811, 2.993, 23.365], [4.231, 1.264, 20.107], [8.309, 2.992, 21.779], [6.595, 10.058, 17.761], [1.414, 9.942, 18.103], [9.723, 8.241, 22.261], [7.061, 2.993, 23.365], [9.353, 2.993, 18.196], [2.781, 2.891, 19.677], [0.667, 8.241, 23.785], [4.473, 8.245, 22.26], [5.588, 9.994, 21.975], [4.202, 4.617, 20.039], [5.418, 4.838, 18.474], [0.768, 1.412, 16.358], [0.666, 1.243, 23.788], [8.308, 6.496, 21.778], [9.39, 1.24, 20.127], [1.689, 4.729, 19.944], [5.436, 8.223, 18.445], [3.107, 4.746, 23.737], [8.058, 6.463, 19.624], [0.337, 6.489, 21.975], [9.411, 10.074, 18.122], [4.194, 8.272, 20.153], [1.647, 8.264, 19.933], [8.09, 10.046, 19.622], [6.948, 8.314, 19.777], [0.339, 2.993, 21.974], [3.058, 9.992, 21.777], [5.73, 8.024, 16.347], [9.724, 4.741, 22.262], [9.434, 4.798, 20.124], [6.874, 1.19, 19.739], [0.182, 1.263, 18.312], [1.181, 9.433, 14.272], [8.358, 1.246, 23.736], [1.81, 9.991, 23.362], [0.201, 8.259, 18.375], [8.112, 9.876, 15.318], [9.303, 6.378, 18.004], [9.724, 1.244, 22.261], [5.916, 1.243, 23.79], [7.06, 6.494, 23.364], [7.974, 2.956, 19.648], [3.108, 8.243, 23.735], [2.727, 6.52, 19.68], [3.108, 1.245, 23.73], [4.11, 9.9, 18.149], [8.355, 4.744, 23.733], [4.473, 4.744, 22.262], [9.447, 8.206, 20.034], [8.359, 8.244, 23.737], [8.308, 9.995, 21.779], [0.198, 4.775, 18.479], [5.587, 2.994, 21.976], [3.058, 6.494, 21.778], [5.916, 8.246, 23.788], [1.61, 1.234, 19.875], [0.335, 9.992, 21.975], [4.125, 6.63, 18.204], [4.476, 1.243, 22.259], [7.062, 9.993, 23.366], [5.587, 6.495, 21.974], [0.71, 4.535, 16.352], [6.279, 3.026, 18.082], [2.677, 0.008, 16.312], [8.295, 6.884, 13.814], [9.481, 6.208, 15.564], [1.68, 4.914, 12.268], [4.115, 6.507, 15.683], [6.399, 9.629, 15.67], [0.038, 8.124, 16.247], [9.538, 8.397, 11.938], [5.187, 0.775, 15.74], [3.9, 0.318, 13.449], [6.929, 4.714, 19.918], [0.961, 9.711, 10.544], [2.34, 3.492, 16.349], [1.311, 6.516, 18.208], [2.167, 8.628, 12.394], [4.001, 6.733, 10.735], [10.049, 0.296, 14.844]]}, "structure_after_r2SCAN": {"cell_angstrom": [10.5, 10.5, 29.0], "elements": "Si O Si O Si O Si Si O O O Si O Si O O O Si O O O O Si O Si O O O O Si O O O O O O Si Si Si Si Si O O O O O Si O O O O O O O O O Si O O O Si Si O O O Si O Si O O Si Si O O Hf Hf O O Hf O Hf O O O O Hf Hf O Hf O Hf O O Hf O O O O O Hf O Hf O O O O Hf O O O O Hf O O Hf O O Hf Hf O O Hf O Hf Hf O Hf O O O Hf O O O Hf O O O O O O Hf Hf O O O Ca O Ca O Ca Nb O O O O O O Nb O Ca Ca Ca", "tags": "0101000011111101111111011001100100101110100001111000001000010100110100101212211221211221122211122111212111112212111122111222121212212212221212221111111111111111111", "positions_angstrom": [[3.743, 9.258, 7.306], [6.771, 4.584, 9.511], [0.996, 9.025, 6.465], [5.977, 2.648, 10.935], [5.669, 6.847, 7.473], [3.729, 0.395, 7.52], [1.188, 6.043, 6.146], [9.689, 3.949, 5.914], [6.266, 0.289, 11.921], [3.048, 1.883, 14.853], [6.575, 6.101, 17.94], [8.707, 0.989, 9.268], [1.791, 7.359, 10.352], [0.275, 4.547, 11.498], [6.398, 7.084, 8.898], [3.67, 4.131, 16.881], [2.702, 4.528, 14.573], [8.741, 6.904, 12.257], [0.256, 4.441, 9.888], [8.881, 10.042, 9.974], [3.368, 6.634, 13.074], [7.91, 2.168, 12.784], [3.985, 4.706, 6.267], [9.884, 0.479, 12.231], [2.223, 5.574, 13.451], [5.349, 4.508, 5.341], [6.988, 3.467, 7.175], [4.431, 8.779, 11.42], [5.439, 2.26, 13.535], [10.188, 5.199, 8.58], [9.614, 4.097, 7.542], [2.686, 7.92, 15.784], [8.946, 6.193, 8.864], [3.477, 3.138, 6.505], [1.007, 6.528, 14.127], [4.702, 2.614, 8.587], [6.377, 1.877, 12.25], [5.178, 9.698, 12.449], [5.371, 3.63, 9.776], [4.295, 1.884, 7.203], [9.271, 1.998, 11.926], [2.595, 9.152, 6.157], [4.532, 5.652, 7.517], [8.241, 4.316, 5.209], [0.747, 9.041, 8.076], [4.251, 4.573, 10.307], [1.26, 7.884, 15.074], [5.856, 8.969, 13.723], [9.771, 5.695, 11.924], [8.18, 1.117, 6.171], [0.695, 7.567, 5.798], [9.844, 1.242, 8.18], [0.072, 10.287, 5.977], [0.232, 5.026, 5.328], [10.34, 3.142, 12.244], [2.716, 5.594, 5.742], [6.854, 4.629, 6.023], [5.634, 1.477, 6.39], [7.288, 1.22, 8.581], [8.902, 2.121, 10.382], [9.772, 1.103, 6.529], [9.944, 9.693, 11.142], [5.046, 8.304, 6.97], [3.22, 8.6, 8.7], [7.572, 6.665, 11.118], [7.462, 6.051, 9.616], [6.85, 6.189, 6.533], [1.669, 8.601, 9.374], [0.929, 5.877, 7.757], [10.278, 2.436, 5.73], [4.403, 1.274, 14.28], [7.044, 1.832, 7.085], [3.493, 1.758, 17.617], [3.002, 2.685, 21.58], [5.286, 0.893, 18.145], [1.753, 6.177, 23.166], [5.856, 4.431, 23.59], [1.364, 2.831, 17.992], [2.731, 9.665, 19.499], [0.606, 4.428, 23.593], [1.754, 2.679, 23.166], [4.186, 0.957, 19.912], [8.251, 2.678, 21.58], [6.568, 9.768, 17.595], [1.377, 9.673, 17.922], [9.665, 7.927, 22.062], [7.003, 2.679, 23.167], [9.303, 2.691, 18.001], [2.748, 2.6, 19.476], [0.609, 7.928, 23.587], [4.416, 7.931, 22.062], [5.53, 9.681, 21.777], [4.156, 4.307, 19.843], [5.386, 4.526, 18.293], [0.796, 1.206, 16.187], [0.608, 0.929, 23.589], [8.25, 6.182, 21.58], [9.347, 0.943, 19.925], [1.639, 4.437, 19.759], [5.408, 7.92, 18.252], [3.049, 4.432, 23.538], [8.014, 6.165, 19.43], [0.279, 6.176, 21.777], [9.381, 9.79, 17.936], [4.152, 7.96, 19.946], [1.611, 7.966, 19.734], [8.046, 9.748, 19.423], [6.91, 8.011, 19.581], [0.281, 2.679, 21.776], [3.0, 9.678, 21.579], [5.714, 7.745, 16.148], [9.666, 4.427, 22.063], [9.376, 4.488, 19.922], [6.829, 0.894, 19.562], [0.154, 0.977, 18.157], [1.202, 9.242, 14.176], [8.3, 0.933, 23.538], [1.752, 9.678, 23.164], [0.168, 7.97, 18.203], [8.102, 9.702, 15.212], [9.275, 6.104, 17.824], [9.666, 0.93, 22.062], [5.858, 0.929, 23.592], [7.002, 6.18, 23.165], [7.925, 2.655, 19.452], [3.05, 7.929, 23.537], [2.689, 6.214, 19.477], [3.05, 0.931, 23.532], [4.086, 9.588, 17.956], [8.297, 4.43, 23.535], [4.416, 4.43, 22.063], [9.401, 7.906, 19.843], [8.301, 7.93, 23.538], [8.25, 9.681, 21.581], [0.153, 4.488, 18.302], [5.529, 2.68, 21.778], [3.0, 6.18, 21.58], [5.858, 7.932, 23.589], [1.569, 0.945, 19.699], [0.277, 9.678, 21.776], [4.103, 6.319, 18.003], [4.418, 0.929, 22.061], [7.004, 9.68, 23.167], [5.529, 6.181, 21.775], [0.615, 4.237, 16.157], [6.229, 2.718, 17.874], [2.675, -0.24, 16.166], [8.314, 6.805, 13.764], [9.478, 5.95, 15.429], [1.72, 4.85, 12.1], [4.058, 6.228, 15.598], [6.398, 9.366, 15.512], [0.004, 7.886, 16.091], [9.547, 8.336, 11.89], [5.142, 0.484, 15.554], [3.967, 0.102, 13.206], [6.872, 4.407, 19.727], [0.987, 9.693, 10.538], [2.23, 3.183, 16.151], [1.283, 6.22, 18.007], [2.352, 8.673, 12.342], [3.958, 6.615, 10.718], [10.035, 0.073, 14.728]]}, "run_times": ["melt and quench of 2 cells with the learned potential PET-MAD, 64 runs (163 atoms): 3,437 to 7,328 s each on 4 vCPUs (AMD EPYC).", "r²SCAN relaxation, 128 runs (163 atoms): 124 to 927 s each on 16 vCPUs (AMD EPYC, Intel Xeon).", "HSE06 single point, 4 runs (163 atoms): 582 to 1,084 s each on 16 vCPUs (AMD EPYC, Intel Xeon)."]}